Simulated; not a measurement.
{"formula": "Hf2Pt2InSb", "space_group": "I-42d", "property": "refractive index and optical absorption", "method": {"name": "r²SCAN by independent particles, moved to HSE06's gap, without excitons, local fields, phonons or spin–orbit coupling", "program": "dft", "known_error": "In our tests on 54 crystals with direct gaps over 1.2 eV, it missed the refractive index measured below the gap by 3% on average, while Abbe numbers were about a quarter too high, and absorption near the edge was often only half the measured."}, "notes": ["If p, d or f levels of Pt and Sb form a band edge, spin–orbit coupling mixes them, which can brighten a weak or forbidden transition, though not one that parity forbids.", "The onsets share the error of HSE06's gap. In our tests on nine compounds of Pd, Pt or Ir without moments, none an oxide, fluoride or chloride, HSE06 missed the measured gap by 0.3 eV on average, either way.", "The remaining notes are on the crystal's structure and ground state.", "In an intermetallic compound, boride, carbide or silicide of a transition metal, the gap in r²SCAN can be too wide as well as too narrow."], "caution": "Some of these results are doubtful; see the notes after them.", "values": {"refractive_index_at_long_wavelengths": 3.9, "electronic_permittivity": 15.2, "refractive_index_at_589_nm": 5.22, "refractive_index_at_589_nm_by_polarisation": {"across c": 5.15, "along c": 5.35}, "birefringence_at_long_wavelengths": 0.019, "birefringence_at_589_nm": 0.203, "abbe_number": null, "onset_of_direct_absorption_at_1_per_μm_eV": 1.58, "onset_above_band_gap_eV": 0.4, "onset_of_direct_absorption_at_10_per_μm_eV": 2.09, "direct_absorption_at_589_nm_per_μm": 11, "efficiency_of_an_ideal_solar_cell_0.5_μm_thick_by_direct_absorption_percent": 20.9}, "structure": {"cell": {"a": 6.342, "c": 12.727}, "sites": [["Hf", "8c", 0, 0, 0.2451], ["Pt", "8d", 0.2553, 0.25, 0.125], ["In", "4a", 0, 0, 0], ["Sb", "4b", 0, 0, 0.5]], "relaxed_in": "r²SCAN", "starting_structure": "a calculated one from the Open Quantum Materials Database"}, "ground_state": {"method": "r²SCAN", "program": "dft", "energy_above_hull_meV_per_atom": 0, "magnetic_order": "none"}, "notes_on_the_results": {"notes": ["Every transition is moved up by 0.17 eV, which makes the least direct gap 1.18 eV, as in HSE06. That is also its band gap.", "The transition across r²SCAN's least direct gap, at Γ, is forbidden or nearly so: its Kane energy 2|p|²/m is under 0.01 eV. The first transition at that point whose mean Kane energy is 1 eV or more lies 1.11 eV higher.", "Direct absorption that is under 1 per μm, but can still matter in a thick piece, begins at the least direct gap of 1.18 eV.", "The polarisations' onsets lie close together: their spread, from where one reaches 1 per μm to where all do, is 0.08 eV.", "Up to 8 eV, the mean ε₂, smoothed by 0.1 eV, has peaks of 25 at 3.1 eV and 12 at 6.5 eV.", "Light of 589 nm lies above the direct gap, so the index there is the real part of a complex one, which we haven't tested and which can change fast with the wavelength. The mean index rises by 0.8077 from 656 to 486 nm, for an Abbe number of 5.2, which doesn't count, since the crystal absorbs at or near those wavelengths.", "Sunlight (AM1.5G) offers 40.9 mA/cm² above the band gap of 1.18 eV, of which a film 500 nm thick on a mirror, with no reflection at its front, absorbs 25.9. With only the radiative loss of a perfect absorber with that gap, a film's efficiency would be 20.9%.", "Spin–orbit coupling, which is left out, narrows the least direct gap by 0.08 eV, and may move the onsets by as much."]}, "run_times": {"this_property": ["HSE06 single point with band energies (12 atoms, 75 k-points, bands at 4 k-points): 70 s on 16 vCPUs (AMD EPYC).", "r²SCAN single point with independent-particle optics (12 atoms, 75 k-points, 205 bands, k·p interpolation between the k-points): 1.8 min on 4 vCPUs (AMD EPYC).", "r²SCAN single point with independent-particle optics (12 atoms, 75 k-points, 1 k-point for the optics, 58 empty bands): 35 s on 4 vCPUs (AMD EPYC).", "Together these used 28 vCPU-minutes."]}}